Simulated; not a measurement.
{"material": "amorphous Ge₀.₉Hf₀.₁O₁.₂₂N₀.₅₂ on 4H-SiC", "family": "amorphous insulators on GaN and silicon carbide", "design": {"channel": "4H-SiC", "host": "Ge", "guest": "Hf", "share": 0.1, "nitrogen": 0.3}, "what": "one periodic stack of amorphous Ge₀.₉Hf₀.₁O₁.₂₂N₀.₅₂ and 4H-SiC(0001), with two interfaces", "formula": "Hf4C120Ge36H24N24O56Si120", "method": "Quenched from the melt with the learned potential PET-MAD, and partly relaxed in r²SCAN with the channel's inner planes held. The barriers use this stack's line-up, HSE06 edges for the channel, and dielectric-dependent PBE0 edges for the vibrating glass. The channel is two mirrored halves, whose backs are capped with hydrogen and face each other across a gap.", "check_against_measurements": {"summary": "Barriers for holes were compared with 18 photoemission values from three groups, mostly of simple oxides on GaN. A change of insulator within one group's values was 0.63 eV off, against 1.03 eV for predicting no change, but among the metal oxides alone it was hardly better than predicting no change. Barriers for electrons failed the same check (1.6 eV off, no better than no change), and oxynitrides, the interface's own dipole and the other properties are unchecked.", "properties": {"barrier for holes": {"bar": "missed, with an error in a change of 0.63 eV, where 0.5 was allowed and predicting no change gives 1.03", "least_change_taken_as_resolved": "0.65 eV"}}, "failed": {"barrier for electrons": "an error in a change of 1.63 eV, against a bar of 0.50 and 1.60 for predicting no change"}}, "caveats": ["By our own rule, a cell is partly crystallised if its cations' strongest Bragg peak is over half a perfect crystal's. Glassy ones have 0.15 to 0.4 of it, and some lie between.", "The hybrid's gaps of these glasses can miss those of real films by about 2 eV either way. Silica's is 9.9 eV against a measured 8.9 (Afanas'ev and Stesmans, 2000), and MgO's barriers on GaN are 2.3 eV for holes and 0.1 for electrons, against a measured 1.2 and 2.8 (Supardan and colleagues, 2019)."], "caution": "Some of these results are doubtful; see the notes after them.", "quench_ps": 13.8, "partly_crystallised": false, "strongest_bragg_peak_of_the_cations": 0.211, "barriers_ev": {"electrons": -0.01, "holes": 1.518}, "r2scan_gap_at_one_k_point_ev": 1.605, "largest_force_left_ev_angstrom": 0.071, "structure_from_learned_potential": {"lattice_angstrom": [[9.228, 5.328, 0.0], [-9.228, 5.328, 0.0], [0.0, 0.0, 47.848]], "sites_fractional": [["Si", 0.0009, 0.5056, 0.5712], ["Si", 0.1636, 0.8369, 0.5737], ["Si", 0.0025, 0.0035, 0.5715], ["Si", 0.1708, 0.3366, 0.572], ["Si", 0.3301, 0.6693, 0.5761], ["Si", 0.3384, 0.1703, 0.5726], ["Si", 0.5034, 0.505, 0.5728], ["Si", 0.6693, 0.8362, 0.5732], ["Si", 0.5034, 0.0009, 0.5742], ["Si", 0.6717, 0.3359, 0.5726], ["Si", 0.8378, 0.6701, 0.574], ["Si", 0.835, 0.1691, 0.5709], ["C", 0.168, 0.6723, 0.5596], ["C", 0.3356, 0.0007, 0.5608], ["C", 0.1703, 0.1688, 0.5593], ["C", 0.336, 0.5046, 0.5602], ["C", 0.5006, 0.8335, 0.5611], ["C", 0.5039, 0.3374, 0.5599], ["C", 0.6709, 0.6705, 0.56], ["C", 0.8342, 0.0023, 0.559], ["C", 0.6672, 0.1667, 0.5593], ["C", 0.8337, 0.5038, 0.5589], ["C", 0.9998, 0.8357, 0.5593], ["C", 0.0021, 0.3356, 0.5592], ["Si", 0.1674, 0.6682, 0.5205], ["Si", 0.3337, 0.9995, 0.5208], ["Si", 0.1676, 0.167, 0.52], ["Si", 0.3339, 0.5015, 0.5207], ["Si", 0.4995, 0.8328, 0.5211], ["Si", 0.5008, 0.3343, 0.5204], ["Si", 0.6676, 0.6673, 0.5205], ["Si", 0.8329, 0.9999, 0.5198], ["Si", 0.6663, 0.1663, 0.5201], ["Si", 0.8331, 0.5011, 0.5201], ["Si", 0.9997, 0.833, 0.5201], ["Si", 0.0004, 0.3337, 0.5199], ["C", 0.1667, 0.5, 0.5071], ["C", 0.3333, 0.8333, 0.5071], ["C", 0.1667, 1.0, 0.5071], ["C", 0.3333, 0.3333, 0.5071], ["C", 0.5, 0.6667, 0.5071], ["C", 0.5, 0.1667, 0.5071], ["C", 0.6667, 0.5, 0.5071], ["C", 0.8333, 0.8333, 0.5071], ["C", 0.6667, 1.0, 0.5071], ["C", 0.8333, 0.3333, 0.5071], ["C", 0.0, 0.6667, 0.5071], ["C", 0.0, 0.1667, 0.5071], ["Si", 0.1667, 0.5, 0.4675], ["Si", 0.3333, 0.8333, 0.4675], ["Si", 0.1667, 1.0, 0.4675], ["Si", 0.3333, 0.3333, 0.4675], ["Si", 0.5, 0.6667, 0.4675], ["Si", 0.5, 0.1667, 0.4675], ["Si", 0.6667, 0.5, 0.4675], ["Si", 0.8333, 0.8333, 0.4675], ["Si", 0.6667, 1.0, 0.4675], ["Si", 0.8333, 0.3333, 0.4675], ["Si", 0.0, 0.6667, 0.4675], ["Si", 0.0, 0.1667, 0.4675], ["C", 0.1667, 0.6667, 0.4543], ["C", 0.3333, 0.0, 0.4543], ["C", 0.1667, 0.1667, 0.4543], ["C", 0.3333, 0.5, 0.4543], ["C", 0.5, 0.8333, 0.4543], ["C", 0.5, 0.3333, 0.4543], ["C", 0.6667, 0.6667, 0.4543], ["C", 0.8333, 0.0, 0.4543], ["C", 0.6667, 0.1667, 0.4543], ["C", 0.8333, 0.5, 0.4543], ["C", 0.0, 0.8333, 0.4543], ["C", 0.0, 0.3333, 0.4543], ["Si", 0.1667, 0.6667, 0.4149], ["Si", 0.3333, 0.0, 0.4149], ["Si", 0.1667, 0.1667, 0.4149], ["Si", 0.3333, 0.5, 0.4149], ["Si", 0.5, 0.8333, 0.4149], ["Si", 0.5, 0.3333, 0.4149], ["Si", 0.6667, 0.6667, 0.4149], ["Si", 0.8333, 0.0, 0.4149], ["Si", 0.6667, 0.1667, 0.4149], ["Si", 0.8333, 0.5, 0.4149], ["Si", 0.0, 0.8333, 0.4149], ["Si", 0.0, 0.3333, 0.4149], ["C", 1.0, 0.5, 0.4018], ["C", 0.1667, 0.8333, 0.4018], ["C", 0.0, 0.0, 0.4018], ["C", 0.1667, 0.3333, 0.4018], ["C", 0.3333, 0.6667, 0.4018], ["C", 0.3333, 0.1667, 0.4018], ["C", 0.5, 0.5, 0.4018], ["C", 0.6667, 0.8333, 0.4018], ["C", 0.5, 1.0, 0.4018], ["C", 0.6667, 0.3333, 0.4018], ["C", 0.8333, 0.6667, 0.4018], ["C", 0.8333, 0.1667, 0.4018], ["Si", 1.0, 0.5, 0.3622], ["Si", 0.1667, 0.8333, 0.3622], ["Si", 0.0, 0.0, 0.3622], ["Si", 0.1667, 0.3333, 0.3622], ["Si", 0.3333, 0.6667, 0.3622], ["Si", 0.3333, 0.1667, 0.3622], ["Si", 0.5, 0.5, 0.3622], ["Si", 0.6667, 0.8333, 0.3622], ["Si", 0.5, 1.0, 0.3622], ["Si", 0.6667, 0.3333, 0.3622], ["Si", 0.8333, 0.6667, 0.3622], ["Si", 0.8333, 0.1667, 0.3622], ["C", 0.1667, 0.6667, 0.3491], ["C", 0.3333, 0.0, 0.3491], ["C", 0.1667, 0.1667, 0.3491], ["C", 0.3333, 0.5, 0.3491], ["C", 0.5, 0.8333, 0.3491], ["C", 0.5, 0.3333, 0.3491], ["C", 0.6667, 0.6667, 0.3491], ["C", 0.8333, 0.0, 0.3491], ["C", 0.6667, 0.1667, 0.3491], ["C", 0.8333, 0.5, 0.3491], ["C", 0.0, 0.8333, 0.3491], ["C", 0.0, 0.3333, 0.3491], ["H", 0.1667, 0.6667, 0.3267], ["H", 0.3333, 0.0, 0.3267], ["H", 0.1667, 0.1667, 0.3267], ["H", 0.3333, 0.5, 0.3267], ["H", 0.5, 0.8333, 0.3267], ["H", 0.5, 0.3333, 0.3267], ["H", 0.6667, 0.6667, 0.3267], ["H", 0.8333, 0.0, 0.3267], ["H", 0.6667, 0.1667, 0.3267], ["H", 0.8333, 0.5, 0.3267], ["H", 0.0, 0.8333, 0.3267], ["H", 0.0, 0.3333, 0.3267], ["Si", 0.9979, 0.4983, 0.9988], ["Si", 0.1623, 0.8372, 0.9979], ["Si", 0.9933, 0.999, 0.0025], ["Si", 0.1622, 0.3329, 0.0016], ["Si", 0.3355, 0.6667, 0.9972], ["Si", 0.328, 0.1655, 0.0023], ["Si", 0.4902, 0.4902, 0.9995], ["Si", 0.6662, 0.8353, 0.0004], ["Si", 0.5028, 0.0075, 0.9971], ["Si", 0.6663, 0.3345, 0.0008], ["Si", 0.8264, 0.6659, 0.9993], ["Si", 0.8297, 0.1656, 0.0022], ["C", 0.1668, 0.6694, 0.0097], ["C", 0.3319, 0.999, 0.0118], ["C", 0.1627, 0.1665, 0.0144], ["C", 0.3299, 0.5007, 0.0131], ["C", 0.4982, 0.8368, 0.0111], ["C", 0.4968, 0.3304, 0.0137], ["C", 0.6592, 0.6631, 0.0123], ["C", 0.8296, 0.9992, 0.0149], ["C", 0.6637, 0.1674, 0.0138], ["C", 0.8336, 0.5027, 0.0123], ["C", 0.9961, 0.8315, 0.0131], ["C", 0.997, 0.3343, 0.0141], ["Si", 0.167, 0.6674, 0.0514], ["Si", 0.3336, 0.9993, 0.0522], ["Si", 0.166, 0.1669, 0.0535], ["Si", 0.3331, 0.5009, 0.0525], ["Si", 0.4994, 0.8342, 0.0517], ["Si", 0.4996, 0.333, 0.053], ["Si", 0.6651, 0.666, 0.0522], ["Si", 0.8325, 0.9996, 0.0535], ["Si", 0.6655, 0.1663, 0.0528], ["Si", 0.8338, 0.5007, 0.0523], ["Si", 0.9994, 0.8324, 0.0526], ["Si", 0.9995, 0.3338, 0.0531], ["C", 0.1667, 0.5, 0.0657], ["C", 0.3333, 0.8333, 0.0657], ["C", 0.1667, 1.0, 0.0657], ["C", 0.3333, 0.3333, 0.0657], ["C", 0.5, 0.6667, 0.0657], ["C", 0.5, 0.1667, 0.0657], ["C", 0.6667, 0.5, 0.0657], ["C", 0.8333, 0.8333, 0.0657], ["C", 0.6667, 1.0, 0.0657], ["C", 0.8333, 0.3333, 0.0657], ["C", 0.0, 0.6667, 0.0657], ["C", 0.0, 0.1667, 0.0657], ["Si", 0.1667, 0.5, 0.1052], ["Si", 0.3333, 0.8333, 0.1052], ["Si", 0.1667, 1.0, 0.1052], ["Si", 0.3333, 0.3333, 0.1052], ["Si", 0.5, 0.6667, 0.1052], ["Si", 0.5, 0.1667, 0.1052], ["Si", 0.6667, 0.5, 0.1052], ["Si", 0.8333, 0.8333, 0.1052], ["Si", 0.6667, 1.0, 0.1052], ["Si", 0.8333, 0.3333, 0.1052], ["Si", 0.0, 0.6667, 0.1052], ["Si", 0.0, 0.1667, 0.1052], ["C", 0.1667, 0.6667, 0.1184], ["C", 0.3333, 0.0, 0.1184], ["C", 0.1667, 0.1667, 0.1184], ["C", 0.3333, 0.5, 0.1184], ["C", 0.5, 0.8333, 0.1184], ["C", 0.5, 0.3333, 0.1184], ["C", 0.6667, 0.6667, 0.1184], ["C", 0.8333, 0.0, 0.1184], ["C", 0.6667, 0.1667, 0.1184], ["C", 0.8333, 0.5, 0.1184], ["C", 0.0, 0.8333, 0.1184], ["C", 0.0, 0.3333, 0.1184], ["Si", 0.1667, 0.6667, 0.1579], ["Si", 0.3333, 0.0, 0.1579], ["Si", 0.1667, 0.1667, 0.1579], ["Si", 0.3333, 0.5, 0.1579], ["Si", 0.5, 0.8333, 0.1579], ["Si", 0.5, 0.3333, 0.1579], ["Si", 0.6667, 0.6667, 0.1579], ["Si", 0.8333, 0.0, 0.1579], ["Si", 0.6667, 0.1667, 0.1579], ["Si", 0.8333, 0.5, 0.1579], ["Si", 0.0, 0.8333, 0.1579], ["Si", 0.0, 0.3333, 0.1579], ["C", 1.0, 0.5, 0.1709], ["C", 0.1667, 0.8333, 0.1709], ["C", 0.0, 0.0, 0.1709], ["C", 0.1667, 0.3333, 0.1709], ["C", 0.3333, 0.6667, 0.1709], ["C", 0.3333, 0.1667, 0.1709], ["C", 0.5, 0.5, 0.1709], ["C", 0.6667, 0.8333, 0.1709], ["C", 0.5, 1.0, 0.1709], ["C", 0.6667, 0.3333, 0.1709], ["C", 0.8333, 0.6667, 0.1709], ["C", 0.8333, 0.1667, 0.1709], ["Si", 1.0, 0.5, 0.2105], ["Si", 0.1667, 0.8333, 0.2105], ["Si", 0.0, 0.0, 0.2105], ["Si", 0.1667, 0.3333, 0.2105], ["Si", 0.3333, 0.6667, 0.2105], ["Si", 0.3333, 0.1667, 0.2105], ["Si", 0.5, 0.5, 0.2105], ["Si", 0.6667, 0.8333, 0.2105], ["Si", 0.5, 1.0, 0.2105], ["Si", 0.6667, 0.3333, 0.2105], ["Si", 0.8333, 0.6667, 0.2105], ["Si", 0.8333, 0.1667, 0.2105], ["C", 0.1667, 0.6667, 0.2237], ["C", 0.3333, 0.0, 0.2237], ["C", 0.1667, 0.1667, 0.2237], ["C", 0.3333, 0.5, 0.2237], ["C", 0.5, 0.8333, 0.2237], ["C", 0.5, 0.3333, 0.2237], ["C", 0.6667, 0.6667, 0.2237], ["C", 0.8333, 0.0, 0.2237], ["C", 0.6667, 0.1667, 0.2237], ["C", 0.8333, 0.5, 0.2237], ["C", 0.0, 0.8333, 0.2237], ["C", 0.0, 0.3333, 0.2237], ["H", 0.1667, 0.6667, 0.246], ["H", 0.3333, 0.0, 0.246], ["H", 0.1667, 0.1667, 0.246], ["H", 0.3333, 0.5, 0.246], ["H", 0.5, 0.8333, 0.246], ["H", 0.5, 0.3333, 0.246], ["H", 0.6667, 0.6667, 0.246], ["H", 0.8333, 0.0, 0.246], ["H", 0.6667, 0.1667, 0.246], ["H", 0.8333, 0.5, 0.246], ["H", 0.0, 0.8333, 0.246], ["H", 0.0, 0.3333, 0.246], ["Ge", 0.4075, 0.9839, 0.739], ["Ge", 0.3523, 0.3023, 0.9385], ["Ge", 0.3464, 0.0977, 0.8308], ["O", 0.1481, 0.3257, 0.967], ["O", 0.9893, 0.9965, 0.9681], ["Ge", 0.5111, 0.0104, 0.6443], ["Hf", 0.6446, 0.1592, 0.79], ["O", 0.7136, 0.726, 0.8651], ["Ge", 0.2941, 0.2072, 0.7197], ["N", 0.1797, 0.1379, 0.9225], ["O", 0.6914, 0.328, 0.6058], ["O", 0.1431, 0.4159, 0.7684], ["O", 0.774, 0.9046, 0.7007], ["O", 0.7991, 0.345, 0.8127], ["Hf", 0.9886, 0.429, 0.7876], ["O", 0.814, 0.6674, 0.965], ["O", 0.6202, 0.5087, 0.7622], ["N", 0.6869, 0.8421, 0.6102], ["O", 0.5998, 0.5501, 0.815], ["O", 0.1108, 0.1245, 0.7059], ["O", 0.4727, 0.2563, 0.9228], ["Ge", 0.2957, 0.3004, 0.8537], ["O", 0.4923, 0.1244, 0.7652], ["O", 0.7019, 0.4466, 0.8601], ["O", 0.8374, 0.1595, 0.6066], ["O", 0.9763, 0.0892, 0.7733], ["O", 0.3539, 0.1796, 0.606], ["O", 0.5869, 0.6716, 0.9216], ["O", 0.7545, 0.6497, 0.714], ["O", 0.6563, 0.1853, 0.656], ["O", 0.8925, 0.0212, 0.8286], ["Ge", 0.8465, 0.0072, 0.6221], ["Ge", 0.1531, 0.5985, 0.6278], ["N", 0.9916, 0.5075, 0.6061], ["Hf", 0.1608, 0.2543, 0.7833], ["N", 0.5879, 0.0497, 0.7202], ["Ge", 0.5832, 0.2094, 0.9416], ["Ge", 0.0379, 0.0474, 0.673], ["O", 0.5759, 0.9175, 0.6645], ["Ge", 0.6168, 0.4792, 0.7265], ["O", 0.2853, 0.243, 0.8174], ["Ge", 0.6843, 0.007, 0.9465], ["N", 0.8019, 0.2149, 0.8634], ["O", 0.1769, 0.3348, 0.6055], ["Ge", 0.6206, 0.6466, 0.7838], ["N", 0.1253, 0.2716, 0.8667], ["Ge", 0.6897, 0.0087, 0.6948], ["N", 0.5356, 0.1572, 0.827], ["N", 0.6791, 0.3579, 0.7123], ["N", 0.8863, 0.0445, 0.8859], ["Ge", 0.9892, 0.3163, 0.9526], ["O", 0.2331, 0.8915, 0.7575], ["O", 0.5217, 0.0077, 0.6082], ["Ge", 0.0143, 0.7992, 0.8346], ["Ge", 0.9488, 0.1893, 0.8464], ["Ge", 0.6518, 0.3331, 0.6744], ["N", 0.202, 0.9216, 0.8189], ["Ge", 0.6683, 0.669, 0.6242], ["O", 0.7066, 0.2461, 0.9142], ["Ge", 0.4272, 0.5776, 0.9422], ["O", 0.6691, 0.344, 0.967], ["O", 0.801, 0.7964, 0.7875], ["N", 0.6326, 0.6403, 0.6615], ["O", 0.8125, 0.2966, 0.7599], ["N", 0.8326, 0.164, 0.9666], ["Ge", 0.7008, 0.2933, 0.8457], ["Ge", 0.8296, 0.9715, 0.7936], ["Ge", 0.7359, 0.2344, 0.7256], ["O", 0.8848, 0.8264, 0.9183], ["O", 0.3286, 0.1597, 0.864], ["Ge", 0.0689, 0.177, 0.8999], ["O", 0.3479, 0.6608, 0.9624], ["Hf", 0.8484, 0.3463, 0.6315], ["O", 0.8371, 0.1967, 0.7002], ["O", 0.0958, 0.6883, 0.6517], ["N", 0.8371, 0.6786, 0.6111], ["Ge", 0.8649, 0.8629, 0.8825], ["O", 0.0647, 0.4074, 0.6483], ["N", 0.6661, 0.9787, 0.7875], ["O", 0.9009, 0.0818, 0.6557], ["O", 0.3721, 0.7951, 0.8017], ["O", 0.3053, 0.1531, 0.9675], ["N", 0.6798, 0.8495, 0.9645], ["O", 0.331, 0.4835, 0.6575], ["O", 0.2792, 0.2374, 0.7546], ["Ge", 0.3484, 0.1699, 0.642], ["N", 0.5279, 0.0309, 0.9599], ["Ge", 0.6205, 0.5503, 0.8509], ["O", 0.1557, 0.8608, 0.9629], ["Ge", 0.502, 0.8044, 0.7769], ["O", 0.4216, 0.8135, 0.7459], ["N", 0.4916, 0.914, 0.8754], ["Ge", 0.2244, 0.814, 0.7901], ["O", 0.8144, 0.4619, 0.6593], ["O", 0.98, 0.2743, 0.9163], ["N", 0.1863, 0.1744, 0.6512], ["O", 0.9972, 0.0122, 0.6058], ["O", 0.0313, 0.308, 0.8159], ["Ge", 0.4704, 0.4695, 0.6728], ["Ge", 0.7778, 0.1383, 0.8999], ["O", 0.1434, 0.8496, 0.6076], ["Ge", 0.7448, 0.7515, 0.9432], ["N", 0.3214, 0.677, 0.6112], ["Ge", 0.1821, 0.3383, 0.6416], ["N", 0.9509, 0.8515, 0.6637], ["O", 0.0265, 0.895, 0.8668], ["O", 0.0714, 0.6378, 0.7915], ["N", 0.4361, 0.4111, 0.7098], ["N", 0.4629, 0.4595, 0.9643], ["O", 0.3527, 0.0133, 0.6525], ["N", 0.4205, 0.7997, 0.8706], ["N", 0.4982, 0.3281, 0.6576], ["O", 0.3145, 0.4296, 0.9197], ["Ge", 0.7788, 0.7565, 0.6848], ["O", 0.5208, 0.5225, 0.6071], ["Ge", 0.0017, 0.7619, 0.6338], ["Ge", 0.1358, 0.0059, 0.9499], ["O", 0.3503, 0.0802, 0.714], ["O", 0.4399, 0.4702, 0.8624], ["O", 0.0008, 0.4789, 0.9643]]}, "structure_after_r2scan": {"lattice_angstrom": [[9.228, 5.328, 0.0], [-9.228, 5.328, 0.0], [0.0, 0.0, 47.848]], "sites_fractional": [["Si", 0.0012, 0.5042, 0.5711], ["Si", 0.1636, 0.8358, 0.5736], ["Si", 0.0031, 0.0024, 0.5714], ["Si", 0.1715, 0.335, 0.5719], ["Si", 0.3305, 0.6677, 0.576], ["Si", 0.3384, 0.1689, 0.5724], ["Si", 0.5029, 0.5029, 0.5728], ["Si", 0.6684, 0.8341, 0.5732], ["Si", 0.5031, 0.9996, 0.5739], ["Si", 0.6716, 0.3343, 0.5725], ["Si", 0.8374, 0.6681, 0.5738], ["Si", 0.8352, 0.1676, 0.571], ["C", 0.1685, 0.6713, 0.5597], ["C", 0.3355, 0.9996, 0.5608], ["C", 0.1704, 0.1675, 0.5593], ["C", 0.3361, 0.5032, 0.5602], ["C", 0.5006, 0.8324, 0.5611], ["C", 0.504, 0.3361, 0.56], ["C", 0.6702, 0.6688, 0.5601], ["C", 0.8343, 0.0009, 0.5593], ["C", 0.6674, 0.1655, 0.5594], ["C", 0.8338, 0.5022, 0.5589], ["C", 0.9998, 0.8347, 0.5594], ["C", 0.0024, 0.3344, 0.5594], ["Si", 0.1675, 0.668, 0.5205], ["Si", 0.3336, 0.9992, 0.5207], ["Si", 0.1675, 0.1667, 0.52], ["Si", 0.3339, 0.5011, 0.5206], ["Si", 0.4995, 0.8325, 0.521], ["Si", 0.5009, 0.3341, 0.5204], ["Si", 0.6675, 0.667, 0.5204], ["Si", 0.8329, 0.9997, 0.5199], ["Si", 0.6664, 0.1661, 0.5201], ["Si", 0.8331, 0.5009, 0.52], ["Si", 0.9996, 0.8328, 0.5201], ["Si", 0.0004, 0.3335, 0.52], ["C", 0.1667, 0.5, 0.5071], ["C", 0.3333, 0.8333, 0.5071], ["C", 0.1667, 1.0, 0.5071], ["C", 0.3333, 0.3333, 0.5071], ["C", 0.5, 0.6667, 0.5071], ["C", 0.5, 0.1667, 0.5071], ["C", 0.6667, 0.5, 0.5071], ["C", 0.8333, 0.8333, 0.5071], ["C", 0.6667, 1.0, 0.5071], ["C", 0.8333, 0.3333, 0.5071], ["C", 0.0, 0.6667, 0.5071], ["C", 0.0, 0.1667, 0.5071], ["Si", 0.1667, 0.5, 0.4675], ["Si", 0.3333, 0.8333, 0.4675], ["Si", 0.1667, 1.0, 0.4675], ["Si", 0.3333, 0.3333, 0.4675], ["Si", 0.5, 0.6667, 0.4675], ["Si", 0.5, 0.1667, 0.4675], ["Si", 0.6667, 0.5, 0.4675], ["Si", 0.8333, 0.8333, 0.4675], ["Si", 0.6667, 1.0, 0.4675], ["Si", 0.8333, 0.3333, 0.4675], ["Si", 0.0, 0.6667, 0.4675], ["Si", 0.0, 0.1667, 0.4675], ["C", 0.1667, 0.6667, 0.4543], ["C", 0.3333, 0.0, 0.4543], ["C", 0.1667, 0.1667, 0.4543], ["C", 0.3333, 0.5, 0.4543], ["C", 0.5, 0.8333, 0.4543], ["C", 0.5, 0.3333, 0.4543], ["C", 0.6667, 0.6667, 0.4543], ["C", 0.8333, 0.0, 0.4543], ["C", 0.6667, 0.1667, 0.4543], ["C", 0.8333, 0.5, 0.4543], ["C", 0.0, 0.8333, 0.4543], ["C", 0.0, 0.3333, 0.4543], ["Si", 0.1667, 0.6667, 0.4149], ["Si", 0.3333, 0.0, 0.4149], ["Si", 0.1667, 0.1667, 0.4149], ["Si", 0.3333, 0.5, 0.4149], ["Si", 0.5, 0.8333, 0.4149], ["Si", 0.5, 0.3333, 0.4149], ["Si", 0.6667, 0.6667, 0.4149], ["Si", 0.8333, 0.0, 0.4149], ["Si", 0.6667, 0.1667, 0.4149], ["Si", 0.8333, 0.5, 0.4149], ["Si", 0.0, 0.8333, 0.4149], ["Si", 0.0, 0.3333, 0.4149], ["C", 1.0, 0.5, 0.4018], ["C", 0.1667, 0.8333, 0.4018], ["C", 0.0, 0.0, 0.4018], ["C", 0.1667, 0.3333, 0.4018], ["C", 0.3333, 0.6667, 0.4018], ["C", 0.3333, 0.1667, 0.4018], ["C", 0.5, 0.5, 0.4018], ["C", 0.6667, 0.8333, 0.4018], ["C", 0.5, 1.0, 0.4018], ["C", 0.6667, 0.3333, 0.4018], ["C", 0.8333, 0.6667, 0.4018], ["C", 0.8333, 0.1667, 0.4018], ["Si", 1.0, 0.5, 0.3622], ["Si", 0.1667, 0.8333, 0.3622], ["Si", 0.0, 0.0, 0.3622], ["Si", 0.1667, 0.3333, 0.3622], ["Si", 0.3333, 0.6667, 0.3622], ["Si", 0.3333, 0.1667, 0.3622], ["Si", 0.5, 0.5, 0.3622], ["Si", 0.6667, 0.8333, 0.3622], ["Si", 0.5, 1.0, 0.3622], ["Si", 0.6667, 0.3333, 0.3622], ["Si", 0.8333, 0.6667, 0.3622], ["Si", 0.8333, 0.1667, 0.3622], ["C", 0.1667, 0.6667, 0.3491], ["C", 0.3333, 0.0, 0.3491], ["C", 0.1667, 0.1667, 0.3491], ["C", 0.3333, 0.5, 0.3491], ["C", 0.5, 0.8333, 0.3491], ["C", 0.5, 0.3333, 0.3491], ["C", 0.6667, 0.6667, 0.3491], ["C", 0.8333, 0.0, 0.3491], ["C", 0.6667, 0.1667, 0.3491], ["C", 0.8333, 0.5, 0.3491], ["C", 0.0, 0.8333, 0.3491], ["C", 0.0, 0.3333, 0.3491], ["H", 0.1667, 0.6667, 0.3267], ["H", 0.3333, 0.0, 0.3267], ["H", 0.1667, 0.1667, 0.3267], ["H", 0.3333, 0.5, 0.3267], ["H", 0.5, 0.8333, 0.3267], ["H", 0.5, 0.3333, 0.3267], ["H", 0.6667, 0.6667, 0.3267], ["H", 0.8333, 0.0, 0.3267], ["H", 0.6667, 0.1667, 0.3267], ["H", 0.8333, 0.5, 0.3267], ["H", 0.0, 0.8333, 0.3267], ["H", 0.0, 0.3333, 0.3267], ["Si", 0.9984, 0.4957, 0.9985], ["Si", 0.1629, 0.8347, 0.9982], ["Si", 0.9948, 0.9973, 0.0023], ["Si", 0.1629, 0.3307, 0.0016], ["Si", 0.336, 0.6642, 0.9973], ["Si", 0.3293, 0.1639, 0.0025], ["Si", 0.4915, 0.4884, 0.9996], ["Si", 0.6676, 0.8328, 0.0003], ["Si", 0.5032, 0.0052, 0.9972], ["Si", 0.6669, 0.3323, 0.0006], ["Si", 0.8268, 0.6637, 0.9995], ["Si", 0.8304, 0.1637, 0.0021], ["C", 0.1671, 0.667, 0.0096], ["C", 0.3325, 0.9972, 0.0121], ["C", 0.1637, 0.165, 0.0144], ["C", 0.3306, 0.4987, 0.0131], ["C", 0.499, 0.8346, 0.011], ["C", 0.4981, 0.3288, 0.0137], ["C", 0.6601, 0.6614, 0.0126], ["C", 0.8307, 0.9976, 0.0147], ["C", 0.6645, 0.1657, 0.0138], ["C", 0.8343, 0.5006, 0.0122], ["C", 0.9964, 0.8296, 0.0131], ["C", 0.9978, 0.3325, 0.014], ["Si", 0.1669, 0.6669, 0.0514], ["Si", 0.3338, 0.999, 0.0522], ["Si", 0.166, 0.1666, 0.0534], ["Si", 0.3331, 0.5004, 0.0525], ["Si", 0.4996, 0.8339, 0.0517], ["Si", 0.4997, 0.3327, 0.0529], ["Si", 0.6651, 0.6656, 0.0523], ["Si", 0.8327, 0.9994, 0.0534], ["Si", 0.6656, 0.166, 0.0528], ["Si", 0.834, 0.5003, 0.0522], ["Si", 0.9993, 0.8321, 0.0526], ["Si", 0.9994, 0.3334, 0.053], ["C", 0.1667, 0.5, 0.0657], ["C", 0.3333, 0.8333, 0.0657], ["C", 0.1667, 1.0, 0.0657], ["C", 0.3333, 0.3333, 0.0657], ["C", 0.5, 0.6667, 0.0657], ["C", 0.5, 0.1667, 0.0657], ["C", 0.6667, 0.5, 0.0657], ["C", 0.8333, 0.8333, 0.0657], ["C", 0.6667, 1.0, 0.0657], ["C", 0.8333, 0.3333, 0.0657], ["C", 0.0, 0.6667, 0.0657], ["C", 0.0, 0.1667, 0.0657], ["Si", 0.1667, 0.5, 0.1052], ["Si", 0.3333, 0.8333, 0.1052], ["Si", 0.1667, 1.0, 0.1052], ["Si", 0.3333, 0.3333, 0.1052], ["Si", 0.5, 0.6667, 0.1052], ["Si", 0.5, 0.1667, 0.1052], ["Si", 0.6667, 0.5, 0.1052], ["Si", 0.8333, 0.8333, 0.1052], ["Si", 0.6667, 1.0, 0.1052], ["Si", 0.8333, 0.3333, 0.1052], ["Si", 0.0, 0.6667, 0.1052], ["Si", 0.0, 0.1667, 0.1052], ["C", 0.1667, 0.6667, 0.1184], ["C", 0.3333, 0.0, 0.1184], ["C", 0.1667, 0.1667, 0.1184], ["C", 0.3333, 0.5, 0.1184], ["C", 0.5, 0.8333, 0.1184], ["C", 0.5, 0.3333, 0.1184], ["C", 0.6667, 0.6667, 0.1184], ["C", 0.8333, 0.0, 0.1184], ["C", 0.6667, 0.1667, 0.1184], ["C", 0.8333, 0.5, 0.1184], ["C", 0.0, 0.8333, 0.1184], ["C", 0.0, 0.3333, 0.1184], ["Si", 0.1667, 0.6667, 0.1579], ["Si", 0.3333, 0.0, 0.1579], ["Si", 0.1667, 0.1667, 0.1579], ["Si", 0.3333, 0.5, 0.1579], ["Si", 0.5, 0.8333, 0.1579], ["Si", 0.5, 0.3333, 0.1579], ["Si", 0.6667, 0.6667, 0.1579], ["Si", 0.8333, 0.0, 0.1579], ["Si", 0.6667, 0.1667, 0.1579], ["Si", 0.8333, 0.5, 0.1579], ["Si", 0.0, 0.8333, 0.1579], ["Si", 0.0, 0.3333, 0.1579], ["C", 1.0, 0.5, 0.1709], ["C", 0.1667, 0.8333, 0.1709], ["C", 0.0, 0.0, 0.1709], ["C", 0.1667, 0.3333, 0.1709], ["C", 0.3333, 0.6667, 0.1709], ["C", 0.3333, 0.1667, 0.1709], ["C", 0.5, 0.5, 0.1709], ["C", 0.6667, 0.8333, 0.1709], ["C", 0.5, 1.0, 0.1709], ["C", 0.6667, 0.3333, 0.1709], ["C", 0.8333, 0.6667, 0.1709], ["C", 0.8333, 0.1667, 0.1709], ["Si", 1.0, 0.5, 0.2105], ["Si", 0.1667, 0.8333, 0.2105], ["Si", 0.0, 0.0, 0.2105], ["Si", 0.1667, 0.3333, 0.2105], ["Si", 0.3333, 0.6667, 0.2105], ["Si", 0.3333, 0.1667, 0.2105], ["Si", 0.5, 0.5, 0.2105], ["Si", 0.6667, 0.8333, 0.2105], ["Si", 0.5, 1.0, 0.2105], ["Si", 0.6667, 0.3333, 0.2105], ["Si", 0.8333, 0.6667, 0.2105], ["Si", 0.8333, 0.1667, 0.2105], ["C", 0.1667, 0.6667, 0.2237], ["C", 0.3333, 0.0, 0.2237], ["C", 0.1667, 0.1667, 0.2237], ["C", 0.3333, 0.5, 0.2237], ["C", 0.5, 0.8333, 0.2237], ["C", 0.5, 0.3333, 0.2237], ["C", 0.6667, 0.6667, 0.2237], ["C", 0.8333, 0.0, 0.2237], ["C", 0.6667, 0.1667, 0.2237], ["C", 0.8333, 0.5, 0.2237], ["C", 0.0, 0.8333, 0.2237], ["C", 0.0, 0.3333, 0.2237], ["H", 0.1667, 0.6667, 0.246], ["H", 0.3333, 0.0, 0.246], ["H", 0.1667, 0.1667, 0.246], ["H", 0.3333, 0.5, 0.246], ["H", 0.5, 0.8333, 0.246], ["H", 0.5, 0.3333, 0.246], ["H", 0.6667, 0.6667, 0.246], ["H", 0.8333, 0.0, 0.246], ["H", 0.6667, 0.1667, 0.246], ["H", 0.8333, 0.5, 0.246], ["H", 0.0, 0.8333, 0.246], ["H", 0.0, 0.3333, 0.246], ["Ge", 0.4117, 0.9677, 0.738], ["Ge", 0.3563, 0.2984, 0.9386], ["Ge", 0.3523, 0.0772, 0.8301], ["O", 0.1483, 0.3214, 0.967], ["O", 0.9938, 0.9944, 0.9679], ["Ge", 0.5108, 0.003, 0.644], ["Hf", 0.6507, 0.1385, 0.789], ["O", 0.7137, 0.7056, 0.8647], ["Ge", 0.2981, 0.1943, 0.7189], ["N", 0.1849, 0.1307, 0.9224], ["O", 0.6934, 0.3277, 0.6058], ["O", 0.1448, 0.3931, 0.7682], ["O", 0.7741, 0.8944, 0.7008], ["O", 0.8038, 0.3244, 0.8122], ["Hf", 0.9932, 0.4108, 0.7868], ["O", 0.8124, 0.6621, 0.9653], ["O", 0.6266, 0.4919, 0.7627], ["N", 0.6871, 0.8386, 0.6104], ["O", 0.577, 0.5267, 0.8154], ["O", 0.1136, 0.108, 0.706], ["O", 0.4781, 0.2551, 0.9226], ["Ge", 0.2977, 0.2745, 0.8543], ["O", 0.4901, 0.0968, 0.7665], ["O", 0.7072, 0.431, 0.8584], ["O", 0.8382, 0.158, 0.607], ["O", 0.9868, 0.0613, 0.7758], ["O", 0.3545, 0.1776, 0.6059], ["O", 0.5848, 0.6673, 0.9216], ["O", 0.7523, 0.6421, 0.715], ["O", 0.6576, 0.1766, 0.6561], ["O", 0.8822, 0.0009, 0.8305], ["Ge", 0.8463, 0.0039, 0.6218], ["Ge", 0.1565, 0.5956, 0.6276], ["N", 0.9938, 0.5078, 0.6062], ["Hf", 0.1679, 0.235, 0.7833], ["N", 0.5941, 0.0376, 0.7206], ["Ge", 0.5861, 0.2046, 0.9413], ["Ge", 0.0392, 0.038, 0.6725], ["O", 0.5735, 0.9087, 0.6644], ["Ge", 0.6195, 0.4675, 0.7263], ["O", 0.2895, 0.2219, 0.8177], ["Ge", 0.6852, 0.0023, 0.9468], ["N", 0.8081, 0.2036, 0.8636], ["O", 0.1791, 0.3318, 0.6055], ["Ge", 0.6239, 0.6273, 0.784], ["N", 0.1271, 0.2491, 0.8666], ["Ge", 0.6928, 0.9998, 0.6937], ["N", 0.5416, 0.1365, 0.8267], ["N", 0.6797, 0.346, 0.7121], ["N", 0.885, 0.0281, 0.8874], ["Ge", 0.9906, 0.3115, 0.9522], ["O", 0.2362, 0.869, 0.7563], ["O", 0.5235, 0.0069, 0.608], ["Ge", 0.0271, 0.776, 0.8362], ["Ge", 0.952, 0.1753, 0.8461], ["Ge", 0.6519, 0.3241, 0.6739], ["N", 0.2086, 0.9001, 0.8185], ["Ge", 0.6671, 0.6647, 0.6242], ["O", 0.7094, 0.2375, 0.914], ["Ge", 0.4259, 0.5719, 0.9423], ["O", 0.67, 0.339, 0.9668], ["O", 0.8027, 0.7718, 0.7914], ["N", 0.6343, 0.6327, 0.6618], ["O", 0.816, 0.2806, 0.7595], ["N", 0.8341, 0.1609, 0.9664], ["Ge", 0.705, 0.2757, 0.8448], ["Ge", 0.8328, 0.9494, 0.795], ["Ge", 0.7395, 0.2246, 0.7247], ["O", 0.882, 0.8076, 0.9176], ["O", 0.3315, 0.1334, 0.8639], ["Ge", 0.0676, 0.161, 0.9001], ["O", 0.3489, 0.657, 0.9625], ["Hf", 0.85, 0.3455, 0.6307], ["O", 0.8409, 0.1875, 0.6997], ["O", 0.0972, 0.6834, 0.6517], ["N", 0.8359, 0.6744, 0.6112], ["Ge", 0.8641, 0.8476, 0.8817], ["O", 0.066, 0.4033, 0.6481], ["N", 0.6727, 0.9584, 0.7863], ["O", 0.899, 0.0702, 0.6561], ["O", 0.3788, 0.7743, 0.8003], ["O", 0.3088, 0.1511, 0.9677], ["N", 0.6831, 0.8456, 0.9644], ["O", 0.3319, 0.4766, 0.6581], ["O", 0.2836, 0.2193, 0.7543], ["Ge", 0.3482, 0.1636, 0.6416], ["N", 0.5296, 0.0278, 0.9601], ["Ge", 0.6187, 0.5298, 0.8507], ["O", 0.158, 0.8567, 0.9633], ["Ge", 0.5088, 0.786, 0.7751], ["O", 0.4283, 0.796, 0.7443], ["N", 0.4784, 0.8582, 0.8769], ["Ge", 0.2312, 0.7947, 0.789], ["O", 0.8153, 0.4563, 0.6598], ["O", 0.9828, 0.2639, 0.9161], ["N", 0.1874, 0.1703, 0.6516], ["O", 0.9977, 0.0102, 0.6059], ["O", 0.0344, 0.2881, 0.8158], ["Ge", 0.4714, 0.4625, 0.673], ["Ge", 0.7815, 0.1287, 0.8999], ["O", 0.1433, 0.8464, 0.6077], ["Ge", 0.7442, 0.7444, 0.9428], ["N", 0.3255, 0.6755, 0.6114], ["Ge", 0.1827, 0.334, 0.6415], ["N", 0.9534, 0.8422, 0.6642], ["O", 0.0269, 0.8817, 0.8662], ["O", 0.078, 0.6186, 0.7912], ["N", 0.4377, 0.3995, 0.7102], ["N", 0.4644, 0.4567, 0.9643], ["O", 0.3533, 0.0077, 0.6526], ["N", 0.3722, 0.7639, 0.8726], ["N", 0.4976, 0.3199, 0.6578], ["O", 0.3141, 0.423, 0.9201], ["Ge", 0.7815, 0.7473, 0.685], ["O", 0.5195, 0.519, 0.6072], ["Ge", 0.0013, 0.7544, 0.6334], ["Ge", 0.1409, 0.0022, 0.9502], ["O", 0.3566, 0.0682, 0.7142], ["O", 0.4421, 0.4418, 0.8645], ["O", 0.0015, 0.4739, 0.964]]}, "definitions": "The barrier for holes is the channel's valence edge less the insulator's, and that for electrons is the insulator's conduction edge less the channel's. By our own rule, the glass's valence edge passes over one filled level for every 20 anions, which in oxides usually puts it 0.2 to 0.7 eV under the highest, and with nitrogen can put it further. Its conduction edge passes over up to as many empty levels that are spread over fewer than ten atoms.", "notes_on_the_results": {"known_limit": "Against 12 measured cases on GaN and SiC, ten of this method's conduction edges were within about 0.8 eV, as often high as low. MgO's was about 3 eV too low, and that of an oxide of Al and Ti 1.5 eV too high. So a change in the barrier for electrons between insulators was no better than predicting none. "}, "run_times": ["r²SCAN and HSE06 on the channel's crystal (8 atoms): 8 s on 16 vCPUs (Intel Xeon).", "melt, quench and vibrations of the glass with PET-MAD, 6 runs (115 atoms): 2,182 to 2,386 s each on 4 vCPUs (AMD EPYC).", "r²SCAN relaxation of the glass in the DFT code, 6 runs (115 atoms): 84 to 651 s each on 16 vCPUs (AMD EPYC, Intel Xeon).", "levels of the glass in the DFT code, once with HSE06 and twice with dielectric-dependent PBE0, 6 runs (115 atoms): 529 to 920 s each on 16 vCPUs (AMD EPYC, Intel Xeon).", "melt and quench of the insulator on the channel with PET-MAD, 10 runs (288 atoms): 850 to 1,805 s each on 16 vCPUs (AMD EPYC, Intel Xeon).", "r²SCAN relaxation of the stack in the DFT code, 10 runs (384 atoms): 177 to 505 s each on 16 vCPUs (AMD EPYC)."]}